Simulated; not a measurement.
{"formula": "SbSeI", "space_group": "Pnma", "property": "the optical frequencies, with the atoms that move in each", "method": {"name": "lattice dynamics at Γ, starting from the crystal as relaxed in PBE+D3", "program": "our DFT code", "run_in": "PBE+D3", "as_run": ["Our DFT code calculated the vibrations at Γ by perturbation theory in PBE+D3, for the relaxed crystal."], "in_general": "The harmonic frequencies at the zone centre of the primitive cell are calculated in the ground state's own method and magnetic order, for a metal or an insulator. They leave out the longitudinal shift, anharmonicity and the rest of the zone, so they can't show that a crystal is stable. Against 15 or more crystals' measurements, r²SCAN's and HSE06's highest frequency was typically 2 or 3% off, more if soft. Our DFT code gives the force constants, or VASP the forces on displaced atoms, from which our own scripts take them. The scripts impose the crystal's symmetry and the acoustic sum rule, and find the modes."}, "notes": ["Our DFT code calculated the vibrations at Γ by perturbation theory in PBE+D3, for the relaxed crystal."], "values": {"lowest_optical_vibration_at_Γ_in_cm⁻¹": 28, "highest_vibration_at_Γ_without_the_longitudinal_shift_in_cm⁻¹": 206}, "structure": {"cell": {"a": 8.643, "b": 4.113, "c": 10.396}, "sites": [["Sb", "4c", 0.1233, 0.25, 0.1289], ["Se", "4c", 0.3318, 0.25, 0.4501], ["I", "4c", 0.0154, 0.25, 0.6721]], "relaxed_in": "PBE+D3", "starting_structure": "a measured one from the Crystallography Open Database"}, "notes_on_the_results": {"notes": ["Optical vibrations at Γ in cm⁻¹, each with the element that has the largest share of its kinetic energy: 28 (59% Sb), 33 (48% I), 42 (56% I), 46 (52% Sb), 47 (60% I), 51 (84% Sb), 54 (50% I), 55 (76% Sb), 60 (72% I), 62 (88% I), 62 (75% I), 64 (68% I), 73 (55% I), 74 (89% I), 78 (83% I), 94 (46% Sb), 97 (52% I), 102 (50% Sb), 103 (58% I), 111 (37% I), 121 (39% Se), 129 (76% Se), 130 (78% Se), 138 (94% Se), 140 (92% Se), 170 (65% Se), 175 (64% Se), 180 (58% Se), 183 (49% Se), 201 (71% Se), 205 (57% Se), 205 (61% Se), 206 (70% Se). In a polar crystal these are the transverse frequencies.", "Each element's frequency in cm⁻¹, if one of its atoms moved in every primitive cell, all in step, with the other atoms held, as a root mean square over sites and directions: Sb 113, Se 148 and I 73. The root mean square of all the frequencies at Γ, with the three acoustic ones as zero, is 115 cm⁻¹."]}, "run_times": {"this_calculation": ["Our DFT code, PBE+D3 DFPT Γ-point phonons with their ground state, 2 runs (12 atoms): 97 s (72 k-points) and 3.9 min (240 k-points) on 16 vCPUs (AMD EPYC)."]}}